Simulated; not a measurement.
{"title": "Br* + H* → HBr(g), at an atom of a step's edge and a top atom bonded to it (Si–Br and C–H) on otherwise H-covered 4H-SiC(000-1) with bilayer steps", "sort": "recombinative desorption", "process": "epitaxy on 4H-SiC from the vapour, or its doping, pretreatment or contamination", "equation": "Br* + H* → HBr(g)", "surface": "H-covered 4H-SiC(000-1) with bilayer steps: the face that ends in C, with a strip of the top bilayer, four zigzag chains wide, that runs along ⟨11-20⟩ and repeats every eight. The slab is two atomic layers thinner between the strips. The site is at the edge that ends in atoms with one dangling bond each. At the other edge, a top atom of Si is bonded to the lower terrace, and one of C bears two H. The terraces are far narrower than an off-axis wafer's, and only one of the polytype's two sorts of bilayer is on top. Each dangling bond bears H, except at the reacting site. The site is an atom of a step's edge and a top atom bonded to it (Si and C), of which the first bears Br and the second H. In the equation, * marks a group on the surface.", "series": [{"series": "recombinative desorption, as the reaction changes (crystal: 4H-SiC; face: (000-1) with bilayer steps; cover of the other sites: H; site: an atom of a step's edge and a top atom bonded to it)", "what_changes": "the reaction", "here": "Br* + H* → HBr(g), at an atom of a step's edge and a top atom bonded to it (Si–Br and C–H)"}, {"series": "recombinative desorption, as the site changes (reaction: Br* + H* → HBr(g); crystal: 4H-SiC; face: (000-1) with bilayer steps; cover of the other sites: H)", "what_changes": "the site", "here": "at an atom of a step's edge and a top atom bonded to it (Si–Br and C–H)"}, {"series": "recombinative desorption, as the face changes (reaction: Br* + H* → HBr(g); crystal: 4H-SiC; cover of the other sites: H; site: an atom of a step's edge and a top atom bonded to it)", "what_changes": "the face", "here": "(000-1) with bilayer steps, at an atom of a step's edge and a top atom bonded to it (Si–Br and C–H)"}], "method": {"slab": "The slab has 6 atomic layers, and was built at the bulk's r²SCAN+rVV10 lattice constants. Its lowest two layers are held, as is the underside's ending of H. The top's reconstruction and cover were chosen, and weren't tested against others. For this record DFT relaxed all but the 96 held atoms of the slab's 232 (Si₈₀C₈₀H₇₁Br), in a periodic cell of 12.30 by 21.30 Å at 90° (2.62 nm²) that is 22.5 Å high.", "dft": "Plane-wave PAW DFT in our DFT code, with a cutoff of 510 eV (around which the plane waves fade out), the single k-point (0.25, 0.25), Gaussian smearing of 0.02 eV and a dipole correction. Each gas is one molecule in a box, at the same cutoff. Structures were converged on r²SCAN+rVV10's own forces, to 0.03 eV/Å unless a doubt says otherwise, by our optimiser, in which a learned potential only chooses the next point. Each energy is then a single point with a search for lower electronic states, magnetic ones included. The values in HSE06-D3(BJ), rev-vdW-DF2, RPBE and ωB97M-V are such single points on r²SCAN+rVV10's structures, and not those methods' own minima or saddles. RPBE has no dispersion term, so can put a state that dispersion binds, as it does a large adsorbed molecule, far too high.", "search": "Paths were searched with the potential PET-MAD (PET-MAD-S 1.6, learned from r²SCAN without spin), with D3(BJ) added. From 3 choices of reacting atoms it relaxed 95 poses with the bonds half made, tried to climb from 3 of them to saddles, and drove the bonds from 10 other starts, and found 10 paths, repeats included. One of the lowest paths was then tried in DFT. Each saddle has a negative curvature in DFT, and was followed down on both sides. A lower path, or another reaction altogether, may exist.", "zero_point_terms": "They are harmonic, from the vibrations of 10 atoms at and around the reacting bonds, with all the others held. Each is for r²SCAN+rVV10's own states, and needn't suit a method whose value is between others."}, "known_errors": ["This sort of step missed our check against measurements. Against 6 measured barriers to the desorption of H₂ from Si, Ge and diamond, and of HCl and HBr from Ge, with zero-point terms added and the lowest of our mechanisms for each, r²SCAN+rVV10 was off by 0.33 eV on average (15% of their mean size), and too high in 4. On the same structures the error was 0.34 eV (15%) in HSE06-D3(BJ), 0.43 eV (19%) in rev-vdW-DF2, 0.49 eV (21%) in RPBE. Of 8 differences over 0.3 eV between those cases, r²SCAN+rVV10 had the right sign in 8, and was off by 0.63 eV (39%) on average. Most of the references rest on desorption peaks with an assumed prefactor, and are uncertain by about 15%. The largest misses, on diamond, are each for one mechanism. ", "In 94 random steps of this kind, a second search with two to four times the tries found a path more than 0.1 eV lower, or one with no barrier, in 6, where barriers averaged 1.0 eV. Six slower ones hadn't ended, and neither search can find a mechanism that wasn't among its routes.", "On our structures, mostly of non-metals, VASP's single points repeated 133 of r²SCAN+rVV10's barriers to 0.008 eV on average (1% of their mean size), and 159 reaction energies to 0.012 eV (1%). A finer k-mesh moved such values by under 0.01 eV on average (under 1%), and by 0.17 eV at most.", "Energies are electronic ones, extrapolated to no smearing, with no zero-point, thermal or entropy terms and no spin–orbit coupling. They hold for this slab and coverage, and the slab's size wasn't varied for this case."], "doubts": ["Some of these results are doubtful; see the notes after them."], "reacting_bonds": {"site_and_mechanism": "the two groups join and leave", "bonds_to_form": ["Br232–H231"], "bonds_to_break": ["C2–H231"], "pairs_that_the_search_drew_together": ["Si19–H231"], "bonds_free_to_break_or_stay": ["Si19–Br232"]}, "outcome": "One saddle was found on the path. The path's largest rise is from the surface before the step to the products apart.", "values": [{"quantity": "barrier", "definition": "The energy of the saddle less that of the surface before the step.", "eV": {"r²SCAN+rVV10": 3.65, "HSE06-D3(BJ)": 3.71, "rev-vdW-DF2": 3.45, "RPBE": 3.29, "ωB97M-V": 3.7}, "agreement": "The slab's 4 methods with dispersion span 0.26 eV, or 7% of r²SCAN+rVV10's value.", "zero_point_term_to_add_eV": {"r²SCAN+rVV10": -0.15}}, {"quantity": "reverse barrier", "definition": "The energy of the saddle less that of the path's end.", "eV": {"r²SCAN+rVV10": 0.11, "HSE06-D3(BJ)": 0.1, "rev-vdW-DF2": 0.09, "RPBE": -0.01, "ωB97M-V": -0.03}, "agreement": "The slab's 4 methods with dispersion lie on both sides of zero, and span 0.14 eV, or 127% of r²SCAN+rVV10's value.", "zero_point_term_to_add_eV": {"r²SCAN+rVV10": -0.02}}, {"quantity": "largest rise", "definition": "Each method's own largest rise from one state to a later one, between the reactants and the products, among the states that it calculated. In r²SCAN+rVV10 it's from the surface before the step to the products apart.", "eV": {"r²SCAN+rVV10": 3.93, "HSE06-D3(BJ)": 4.07, "rev-vdW-DF2": 3.71, "RPBE": 3.3, "ωB97M-V": 4.03}, "agreement": "The slab's 4 methods with dispersion span 0.36 eV, or 9% of r²SCAN+rVV10's value.", "zero_point_term_to_add_eV": {"r²SCAN+rVV10": -0.17}}, {"quantity": "reaction energy", "definition": "The energy of the products apart less that of the surface before the step. It's negative where the step releases energy. The surface after is the lowest of 2 relaxed forms.", "eV": {"r²SCAN+rVV10": 3.93, "HSE06-D3(BJ)": 4.07, "rev-vdW-DF2": 3.71, "RPBE": 3.14, "ωB97M-V": 4.03}, "agreement": "The slab's 4 methods with dispersion agree on the sign, and span 0.36 eV, or 9% of r²SCAN+rVV10's value. RPBE, without dispersion, has the same sign as r²SCAN+rVV10.", "zero_point_term_to_add_eV": {"r²SCAN+rVV10": -0.17}}, {"quantity": "reaction energy before anything leaves", "definition": "The energy of the path's end less that of the surface before the step.", "eV": {"r²SCAN+rVV10": 3.54, "HSE06-D3(BJ)": 3.6, "rev-vdW-DF2": 3.36, "RPBE": 3.3, "ωB97M-V": 3.73}, "agreement": "The slab's 4 methods with dispersion agree on the sign, and span 0.37 eV, or 10% of r²SCAN+rVV10's value. RPBE, without dispersion, has the same sign as r²SCAN+rVV10.", "zero_point_term_to_add_eV": {"r²SCAN+rVV10": -0.13}}, {"quantity": "desorption energy of what leaves", "definition": "The energy of the products apart less that of the path's end. It includes the surface's relaxation afterwards, and no barrier to it was searched for.", "eV": {"r²SCAN+rVV10": 0.39, "HSE06-D3(BJ)": 0.47, "rev-vdW-DF2": 0.35, "RPBE": -0.16, "ωB97M-V": 0.3}, "agreement": "The slab's 4 methods with dispersion agree on the sign, and span 0.17 eV, or 44% of r²SCAN+rVV10's value. RPBE, without dispersion, has the opposite sign to r²SCAN+rVV10.", "zero_point_term_to_add_eV": {"r²SCAN+rVV10": -0.04}}], "rate_constants": {"about": "log₁₀ of rates in s⁻¹ over one saddle at one site, by harmonic transition-state theory. Each takes its method's energies, and r²SCAN+rVV10's quantum vibrations of the atoms that the zero-point terms cover, with those under 50 cm⁻¹ raised to that. The spread is that of the methods with dispersion. It isn't the whole error, since tunnelling, other paths, anharmonic motion and the other atoms' entropy are left out. None is given where a barrier is too low for the theory, or from a molecule that the method binds by under 3kT. They haven't been checked against measurements, and aren't rates of growth or etching.", "tables": [{"of": "From the surface before the step over the saddle. The products lie above this saddle, so the whole step can be far slower.", "rates": [{"celsius": 1100, "log10_per_second": {"r²SCAN+rVV10": 1.9, "HSE06-D3(BJ)": 1.7, "rev-vdW-DF2": 2.6, "RPBE": 3.2, "ωB97M-V": 1.7}, "spread_in_decades": 0.9}, {"celsius": 1350, "log10_per_second": {"r²SCAN+rVV10": 3.9, "HSE06-D3(BJ)": 3.8, "rev-vdW-DF2": 4.6, "RPBE": 5.0, "ωB97M-V": 3.8}, "spread_in_decades": 0.8}, {"celsius": 1600, "log10_per_second": {"r²SCAN+rVV10": 5.4, "HSE06-D3(BJ)": 5.3, "rev-vdW-DF2": 6.0, "RPBE": 6.4, "ωB97M-V": 5.3}, "spread_in_decades": 0.7}]}]}, "states": {"about": "All of these are r²SCAN+rVV10's, unless a key names another method. An atom's number is its place in the cell, and a bonded neighbour is any atom within about 1.3 times the sum of the covalent radii, which at a saddle can be a mere contact. Energies count from the surface before the step, with any arriving gas far away. An imaginary wavenumber is from DFT's curvature along a direction that the optimiser's model gave, so its size is a lower limit. Stiff vibrations are the harmonic ones above 1300 cm⁻¹, of the atoms around the reacting bonds alone. A slab's gap and edges are those of the whole thin slab at its k-points, surface states and underside included, so they aren't the material's own. Those points omit Γ, so they can overstate even the slab's gap, and serve only to compare states. Where a molecule has no bound empty level, its LUMO is a state of its box. The dipole is the whole cell's, and is positive where its positive end is on top.", "in_order": [{"state": "the surface before the step", "is": "a minimum", "energy_eV": 0.0, "lengths_Å": {"Br232–H231": 3.25, "C2–H231": 1.1, "Si19–H231": 2.44, "Si19–Br232": 2.3}, "stiff_vibrations_per_cm": [2165, 3018, 3018], "bonded_neighbours_Å": {"C2": "H231 1.10, Si19 1.85, Si18 1.87, Si22 1.88", "Si19": "C3 1.85, C2 1.85, C47 1.88, Br232 2.30", "H231": "C2 1.10", "Br232": "Si19 2.30"}, "bader_charges_e": {"C2": -2.2, "Si19": 2.84, "H231": 0.02, "Br232": -0.73}, "gap_eV": {"r²SCAN+rVV10": 3.28, "HSE06-D3(BJ)": 3.89}, "band_edges_from_the_vacuum_eV": {"r²SCAN+rVV10": {"highest_filled": -4.66, "lowest_empty": -1.37}, "HSE06-D3(BJ)": {"highest_filled": -5.06, "lowest_empty": -1.17}}, "dipole_e_Å": 2.33}, {"state": "the path's start", "is": "a minimum", "energy_eV": 0.0, "lengths_Å": {"Br232–H231": 3.26, "C2–H231": 1.1, "Si19–H231": 2.44, "Si19–Br232": 2.3}}, {"state": "the saddle", "is": "a saddle", "energy_eV": 3.65, "lengths_Å": {"Br232–H231": 1.42, "C2–H231": 3.89, "Si19–H231": 3.3, "Si19–Br232": 3.18}, "angles_deg": {"C2–H231–Br232": 74, "Si19–Br232–H231": 82}, "imaginary_wavenumber_per_cm": 164, "stiff_vibrations_per_cm": [2109, 2618, 3031], "bonded_neighbours_Å": {"C2": "Si19 1.74, Si18 1.82, Si22 1.84", "Si19": "C2 1.74, C3 1.83, C47 1.84", "H231": "Br232 1.42", "Br232": "H231 1.42"}, "bader_charges_e": {"C2": -2.79, "Si19": 2.73, "H231": 0.15, "Br232": -0.11}, "gap_eV": {"r²SCAN+rVV10": 2.35, "HSE06-D3(BJ)": 2.98}, "dipole_e_Å": 2.46}, {"state": "the path's end", "is": "a minimum", "energy_eV": 3.54, "lengths_Å": {"Br232–H231": 1.49, "C2–H231": 4.3, "Si19–H231": 3.01, "Si19–Br232": 2.85}, "stiff_vibrations_per_cm": [1800, 2099, 3036], "bonded_neighbours_Å": {"C2": "Si19 1.74, Si18 1.82, Si22 1.84", "Si19": "C2 1.74, C3 1.84, C47 1.85, Br232 2.85", "H231": "Br232 1.49", "Br232": "H231 1.49, Si19 2.85"}, "bader_charges_e": {"C2": -2.8, "Si19": 2.73, "H231": 0.22, "Br232": -0.25}, "gap_eV": {"r²SCAN+rVV10": 2.5, "HSE06-D3(BJ)": 3.12}, "dipole_e_Å": 2.31}, {"state": "the surface after the step", "is": "a minimum", "stiff_vibrations_per_cm": [2123, 3047], "bonded_neighbours_Å": {"C2": "Si19 1.74, Si18 1.82, Si22 1.85", "Si19": "C2 1.74, C3 1.82, C47 1.83"}, "bader_charges_e": {"C2": -2.78, "Si19": 2.72}, "gap_eV": {"r²SCAN+rVV10": 2.13, "HSE06-D3(BJ)": 2.8}, "band_edges_from_the_vacuum_eV": {"r²SCAN+rVV10": {"highest_filled": -4.41, "lowest_empty": -2.28}, "HSE06-D3(BJ)": {"highest_filled": -4.8, "lowest_empty": -2.0}}, "dipole_e_Å": 2.28}, {"state": "the leaving gas", "is": "a molecule of HBr", "lengths_Å": {"Br232–H231": 1.42}, "stiff_vibrations_per_cm": [2638], "bonded_neighbours_Å": {"H231": "Br232 1.42", "Br232": "H231 1.42"}, "bader_charges_e": {"H231": 0.13, "Br232": -0.13}, "homo_lumo_gap_eV": {"r²SCAN+rVV10": 6.8, "HSE06-D3(BJ)": 7.31}}]}, "structures": {"about": "Positions in Å of the reacting groups and the atoms that hold them, with the vacuum along +z. The slab is periodic in its plane, so two bonded atoms may be printed a cell apart. The minima and saddles are r²SCAN+rVV10's.", "the path's start": "C2 4.60 9.75 13.13; C3 7.70 9.75 13.13; Si18 3.07 8.87 12.51; Si19 6.15 8.92 12.55; Si22 4.61 11.53 12.52; C47 6.15 8.86 10.67; H231 4.59 9.76 14.23; Br232 6.15 6.94 13.73", "the saddle": "C2 4.60 9.73 13.16; C3 7.69 9.73 13.12; Si18 3.11 8.89 12.54; Si19 6.08 9.16 12.45; Si22 4.61 11.48 12.57; C47 6.16 8.87 10.63; H231 6.92 7.19 14.95; Br232 6.12 6.43 14.07", "the path's end": "C2 4.60 9.74 13.16; C3 7.69 9.76 13.12; Si18 3.12 8.89 12.54; Si19 6.08 9.13 12.48; Si22 4.61 11.48 12.57; C47 6.16 8.86 10.65; H231 7.91 7.04 13.62; Br232 6.49 6.75 13.99"}, "notes_on_the_results": {"doubts": ["At the saddle none of the step's own bonds is clearly forming or breaking: each is either well beyond a bond's length or little changed by the unstable mode, in which H231 moves most. So it's either a very loose saddle or that of another motion on the way, such as a group's turning. Values that rest on it are this path's, and a better path may lie lower."]}, "run_times": ["relaxations with the learned potential PET-MAD and D3(BJ) (232 atoms): 68 s on 8 vCPUs (Intel Xeon).", "search for the step's paths with the learned potential PET-MAD and D3(BJ) (232 atoms): 3,701 s on 16 vCPUs (AMD EPYC).", "r²SCAN+rVV10 relaxation in our DFT code, with the learned potential PET-MAD choosing the steps, 3 runs (230 to 232 atoms): 92 to 313 s each on 16 vCPUs (AMD EPYC, AMD EPYC 9755, Intel Xeon).", "r²SCAN+rVV10 single point in our DFT code, with a search for lower electronic states, 7 runs (230 to 232 atoms): 117 to 604 s each on 16 vCPUs (AMD EPYC, AMD EPYC 9755, Intel Xeon).", "r²SCAN+rVV10 search for saddles and their ends in our DFT code, with the learned potential PET-MAD choosing the steps, 2 runs (232 atoms): 1,158 to 3,368 s each on 16 vCPUs (AMD EPYC, Intel Xeon).", "r²SCAN+rVV10 relaxation of a molecule in our DFT code, with the learned potential PET-MAD choosing the steps (2 atoms): 13 s on 8 vCPUs (AMD EPYC 9755).", "r²SCAN+rVV10 single point of a molecule in our DFT code, with a search for lower electronic states (2 atoms): 23 s on 8 vCPUs (AMD EPYC 9755).", "rev-vdW-DF2 single point of a molecule in our DFT code, with a search for lower electronic states (2 atoms): 18 s on 8 vCPUs (AMD EPYC 9755).", "RPBE single point of a molecule in our DFT code, with a search for lower electronic states (2 atoms): 9 s on 8 vCPUs (AMD EPYC 9755).", "HSE06-D3(BJ) single point of a molecule in our DFT code, with a search for lower electronic states (2 atoms): 15 s on 8 vCPUs (AMD EPYC 9755).", "ωB97M-V single point of a molecule in our DFT code, with a search for lower electronic states (2 atoms): 56 s on 8 vCPUs (AMD EPYC 9755).", "rev-vdW-DF2 single point in our DFT code, with a search for lower electronic states (232 atoms): 216 s on 16 vCPUs (AMD EPYC 9755).", "RPBE single point in our DFT code, with a search for lower electronic states (232 atoms): 311 s on 16 vCPUs (Intel Xeon).", "HSE06-D3(BJ) single point in our DFT code, with a search for lower electronic states (232 atoms): 1,349 s on 16 vCPUs (Intel Xeon).", "a run of our DFT code that needed more memory, 2 runs (230 to 232 atoms): 1,754 to 3,784 s each on 16 vCPUs (AMD EPYC, Intel Xeon).", "ωB97M-V single point in our DFT code, with a search for lower electronic states (232 atoms): 3,182 s on 32 vCPUs (AMD EPYC 9755).", "rev-vdW-DF2 single points on 3 structures in our DFT code, with a search for lower electronic states (232 atoms): 290 s on 16 vCPUs (AMD EPYC).", "RPBE single points on 3 structures in our DFT code, with a search for lower electronic states (232 atoms): 245 s on 16 vCPUs (AMD EPYC).", "HSE06-D3(BJ) single points on 3 structures in our DFT code, with a search for lower electronic states (232 atoms): 4,118 s on 16 vCPUs (Intel Xeon).", "ωB97M-V single points on 3 structures in our DFT code, with a search for lower electronic states (232 atoms): 6,861 s on 32 vCPUs (Intel Xeon).", "r²SCAN+rVV10 force constants by finite differences in our DFT code, 4 runs (230 to 232 atoms): 944 to 2,139 s each on 16 vCPUs (AMD EPYC, Intel Xeon).", "r²SCAN+rVV10 force constants by finite differences in our DFT code (2 atoms): 39 s on 8 vCPUs (AMD EPYC 9755)."]}